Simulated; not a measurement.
{"material": "Pm-3n Nb₃Au(100) on P6₃/mmc Pt₂Si₃(10-10)", "family": "joints between two conductors", "design": {"substrate": "Pt2Si3", "film": "Nb3Au", "fit": 1}, "method": "One abrupt interface between two stoichiometric slabs in vacuum, at 0 K, with the film strained to the substrate. Indices are on the axes of each space group's standard setting. Each crystal was relaxed beforehand in r²SCAN+rVV10 in VASP. The learned potential PET-MAD ranked its faces and endings, and with D3 chose the arrangement, and but for magnetic metals and some other magnets set the film's thinning and inner displacements and each slab's far face, which DFT holds as they are. r²SCAN+rVV10 in our DFT code (PAW, 480 eV, dipole correction) relaxed up to 6 Å on each side of the interface, and the same atoms of each slab alone, for up to three pairs of endings. The values are those of the pair with the highest work of separation less the cost of its two cuts, which is the potential's less what the bare slabs gain in DFT.", "check_against_measurements": {"summary": "The works were compared with published values for 30 pairs. The 6 pairs of solid elements, whose values rest on estimated surface energies, were 0.27 J/m² off (root mean square), but the 24 of a metal on a carbide, nitride or boride, mostly measured as liquid drops and then raised by 28% (the median by which the solid metals' calculated surface energies exceed their liquids' measured surface tensions), were 1.3 J/m² too high on average, and their differences hardly beat predicting none (1.15 against 1.26 J/m²). The work functions of 41 faces, nearly all of elements, were 0.31 eV off, and 0.11 eV too low on average. Works between other compounds, and the distance, are unchecked. About a fifth of the library was added after this comparison: most of its magnets, ordered alloys and semimetals, every crystal of over 24 atoms, and those with Pr, Nd or a noble gas.", "properties": {"work of separation": {"bar": "missed, with an error in a change of 1.18 J/m², against a bar of 0.45 and 1.44 for predicting no change", "least_change_taken_as_resolved": "1.45 J/m²"}, "contact potential": {"bar": "missed, with an error in a change of 0.41 eV, against a bar of 0.30 and 0.82 for predicting no change", "least_change_taken_as_resolved": "0.45 eV"}}}, "warnings": ["Nothing tests how far the two crystals would react in time, or whether this interface could be grown. Other faces, endings or oxygen contents can give very different values."], "caution": "Some of these results are doubtful; see the notes after them.", "substrate": {"formula": "Pt2Si3", "space_group": "P6_3/mmc", "lattice_lengths_A": [3.903, 3.903, 12.003], "face": "(10-10)", "cells_in_the_ending": 1, "outer_planes_before_relaxing": "Si, Pt₂Si₂ at 1.1 Å, Pt₂Si₂ at 2.3 Å (the cut goes through a plane of Si₂, and leaves it partly filled, with Si)", "on_the_relaxed_bare_face": "each element's outermost atom lies at a depth of 0.0 Å for Si and 0.9 Å for Pt", "bare_work_function_eV": 4.99}, "film": {"formula": "Nb3Au", "space_group": "Pm-3n", "lattice_lengths_A": [5.203, 5.203, 5.203], "face": "(100)", "cells_in_the_ending": 1, "outer_planes_before_relaxing": "Nb, Nb₂Au at 1.3 Å, Nb at 2.6 Å", "on_the_relaxed_bare_face": "each element's outermost atom lies at a depth of 0.0 Å for Nb and 0.9 Å for Au", "note": "The lattice lengths are the unstrained crystal's, and the bare levels the strained film's.", "bare_work_function_eV": 3.95}, "fit": "5 cells of Nb₃Au(100) on 3 of Pt₂Si₃(10-10), with [02-1] along [1-210], in 140.5 Å² and 220 atoms; the film is strained by +3.2% and +0.6% in the plane and −1.1% along its normal", "values": {"work_of_separation_J_per_m2": 3.78, "shortest_distance_across_A": 2.39, "contact_potential_eV": -1.04}, "standard_errors": {}, "definitions": {"work_of_separation_J_per_m2": "The energy to part the interface into two relaxed slabs, with the film still strained.", "shortest_distance_across_A": "The shortest distance between an atom of the substrate and one of the film.", "contact_potential_eV": "The film's work function less the substrate's, on the bare faces that join."}, "search": ["the learned potential PET-MAD, with D3's dispersion, relaxed 32 placings of 2 pairs of endings, and has a work of separation of 3.96 J/m² for this one", "Pt₂Si₃ ends, before relaxing and in one cell of its face, in Si, Pt₂Si₂ at 1.1 Å, Pt₂Si₂ at 2.3 Å (the cut goes through a plane of Si₂, and leaves it partly filled, with Si)", "Nb₃Au ends, before relaxing and in one cell of its face, in Nb, Nb₂Au at 1.3 Å, Nb at 2.6 Å"], "other_endings": ["in the same DFT with Nb₃Au ending in Nb₂Au, Nb at 1.3 Å, Nb₂Au at 2.6 Å, which ranks 0.26 J/m² behind: contact potential −0.52 eV and work of separation 3.49 J/m², with a bare work function of 4.47 eV for Nb₃Au and Au–Si nearest across (its joined cell's furthest atom, of Si, moved 1.85 Å; less sure, for a rearranged joined cell and the start of a reaction or of mixing)"], "bonding": "shortest distance across 2.39 Å (Au–Si, the film's atom first); contacts within 1.17 times their covalent radii and 0.7 Å of both atoms' shortest: Au–Si 3.6 per nm² at 2.39–2.55 Å, Nb–Si 24.9 per nm² at 2.56–3.14 Å, Nb–Pt 14.2 per nm² at 2.65–3.41 Å, Au–Pt 1.4 per nm² at 2.93–2.94 Å", "structure": {"cell_A": [[11.708, 0.0, 0.0], [0.0, 12.003, 0.0], [0.0, 0.0, 38.4]], "symbols": "Si Pt Pt Si Si Pt Pt Si Si Si Si Pt Pt Si Si Pt Pt Si Si Si Si Pt Pt Si Si Pt Pt Si Si Si Si Pt Pt Si Si Pt Pt Si Si Si Si Pt Pt Si Si Pt Pt Si Si Si Si Pt Pt Si Si Pt Pt Si Si Si Si Pt Pt Si Si Pt Pt Si Si Si Si Pt Pt Si Si Pt Pt Si Si Si Si Pt Pt Si Si Pt Pt Si Si Si Si Pt Pt Si Si Pt Pt Si Si Si Si Pt Pt Si Si Pt Pt Si Si Si Si Pt Pt Si Si Pt Pt Si Si Si Nb Nb Au Nb Nb Nb Au Nb Nb Nb Au Nb Nb Nb Au Nb Nb Nb Au Nb Nb Nb Au Nb Nb Nb Au Nb Nb Nb Au Nb Nb Nb Au Nb Nb Nb Au Nb Nb Nb Au Nb Nb Nb Au Nb Nb Nb Au Nb Nb Nb Au Nb Nb Nb Au Nb Nb Nb Au Nb Nb Nb Au Nb Nb Nb Au Nb Nb Nb Au Nb Nb Nb Au Nb Nb Nb Au Nb Nb Nb Au Nb Nb Nb Au Nb Nb Nb Au Nb Nb Nb Au Nb", "substrate_atoms": 120, "positions_from_the_learned_potential_A": [[3.9, 9.01, 6.83], [1.95, 10.37, 7.54], [1.95, 7.65, 7.55], [1.95, 5.26, 7.58], [1.95, 0.76, 7.58], [11.71, 1.65, 8.66], [11.71, 4.37, 8.65], [11.71, 6.77, 8.65], [11.71, 11.25, 8.64], [1.95, 9.0, 9.8], [1.95, 3.01, 9.68], [3.9, 10.36, 10.88], [3.9, 7.65, 10.89], [3.9, 5.22, 10.88], [3.9, 0.78, 10.88], [1.95, 1.64, 12.0], [1.95, 4.36, 12.0], [1.95, 6.78, 12.0], [1.95, 11.23, 12.0], [3.9, 9.0, 13.12], [3.9, 3.0, 13.12], [1.91, 10.35, 14.26], [2.02, 7.65, 14.29], [1.95, 5.26, 14.21], [1.91, 0.77, 14.24], [11.59, 1.63, 15.28], [11.7, 4.47, 15.37], [0.08, 6.88, 15.44], [11.63, 11.19, 15.27], [1.74, 9.45, 16.63], [2.02, 3.7, 16.47], [3.98, 10.1, 17.77], [4.72, 7.44, 17.62], [4.09, 5.12, 17.62], [3.65, 0.32, 17.66], [1.79, 1.66, 17.51], [2.2, 4.2, 18.92], [1.33, 6.43, 19.59], [2.76, 8.33, 18.84], [0.46, 2.13, 19.37], [7.8, 9.01, 6.83], [5.85, 10.37, 7.54], [5.85, 7.65, 7.55], [5.85, 5.26, 7.58], [5.85, 0.76, 7.58], [3.9, 1.65, 8.66], [3.9, 4.37, 8.65], [3.9, 6.77, 8.65], [3.9, 11.25, 8.64], [5.86, 9.0, 9.8], [5.85, 3.01, 9.68], [7.8, 10.36, 10.88], [7.81, 7.65, 10.89], [7.81, 5.22, 10.88], [7.8, 0.78, 10.88], [5.85, 1.64, 12.0], [5.85, 4.36, 12.0], [5.85, 6.78, 12.0], [5.85, 11.23, 12.0], [7.81, 9.0, 13.12], [7.81, 3.0, 13.12], [5.8, 10.33, 14.25], [5.93, 7.64, 14.23], [5.9, 5.26, 14.19], [5.72, 0.76, 14.23], [3.81, 1.5, 15.46], [3.95, 4.37, 15.26], [3.96, 6.85, 15.45], [3.87, 11.05, 15.43], [6.04, 9.22, 16.56], [5.85, 3.41, 16.38], [8.12, 10.24, 17.44], [7.84, 7.49, 17.62], [7.51, 5.18, 17.42], [7.94, 0.59, 17.74], [5.7, 1.45, 17.67], [5.9, 4.11, 18.83], [6.65, 6.55, 19.47], [6.14, 11.01, 18.85], [3.85, 1.98, 19.38], [11.71, 9.01, 6.83], [9.75, 10.37, 7.54], [9.75, 7.65, 7.55], [9.76, 5.26, 7.58], [9.75, 0.76, 7.58], [7.8, 1.65, 8.66], [7.8, 4.37, 8.65], [7.8, 6.77, 8.65], [7.8, 11.25, 8.64], [9.76, 9.0, 9.8], [9.76, 3.01, 9.68], [11.71, 10.36, 10.88], [0.0, 7.65, 10.89], [0.0, 5.22, 10.88], [11.71, 0.78, 10.88], [9.76, 1.64, 12.0], [9.76, 4.36, 12.0], [9.76, 6.78, 12.0], [9.76, 11.23, 12.0], [11.71, 9.0, 13.12], [11.71, 3.0, 13.12], [9.66, 10.4, 14.19], [9.85, 7.69, 14.26], [9.81, 5.29, 14.19], [9.61, 0.82, 14.23], [7.64, 1.59, 15.45], [7.86, 4.35, 15.24], [7.88, 6.8, 15.31], [7.73, 11.22, 15.32], [9.86, 8.54, 16.6], [9.65, 2.4, 16.55], [11.27, 10.33, 17.48], [0.35, 7.69, 17.72], [0.3, 5.26, 17.66], [11.37, 0.66, 17.5], [9.68, 1.67, 19.03], [9.73, 4.44, 17.69], [9.97, 6.78, 18.9], [10.52, 11.31, 19.53], [8.28, 3.97, 19.58], [8.96, 5.98, 31.46], [6.55, 4.68, 31.46], [8.93, 2.93, 31.57], [11.26, 4.14, 30.46], [8.34, 4.17, 29.08], [9.48, 1.74, 29.07], [10.09, 6.55, 29.0], [11.26, 4.15, 27.85], [8.91, 5.93, 26.51], [6.57, 4.78, 26.5], [8.91, 2.96, 26.5], [11.27, 4.11, 25.24], [8.35, 4.16, 23.97], [9.48, 1.69, 24.05], [10.11, 6.54, 23.92], [11.21, 4.15, 22.71], [8.84, 5.99, 21.41], [6.55, 4.79, 21.49], [8.96, 2.8, 21.58], [11.09, 4.39, 20.12], [11.3, 1.18, 31.46], [8.89, 11.88, 31.46], [11.27, 10.13, 31.57], [1.89, 11.35, 30.46], [10.68, 11.37, 29.08], [0.12, 8.94, 29.07], [0.72, 1.75, 29.0], [1.89, 11.35, 27.85], [11.25, 1.13, 26.51], [8.91, 11.99, 26.5], [11.25, 10.16, 26.5], [1.91, 11.3, 25.18], [10.69, 11.31, 23.89], [0.14, 8.92, 23.99], [0.72, 1.71, 23.97], [1.91, 11.34, 22.44], [11.27, 0.99, 21.51], [8.87, 11.87, 21.44], [11.37, 9.97, 21.4], [1.73, 11.62, 19.74], [4.28, 3.58, 31.46], [1.87, 2.28, 31.46], [4.24, 0.52, 31.57], [6.58, 1.74, 30.46], [3.65, 1.77, 29.08], [4.8, 11.34, 29.07], [5.4, 4.15, 29.0], [6.57, 1.75, 27.85], [4.23, 3.53, 26.51], [1.89, 2.38, 26.5], [4.23, 0.56, 26.5], [6.59, 1.73, 25.25], [3.63, 1.72, 23.89], [4.76, 11.32, 23.89], [5.38, 4.14, 23.97], [6.49, 1.71, 22.68], [4.28, 3.53, 21.37], [1.92, 2.3, 21.47], [4.24, 0.47, 21.33], [6.74, 1.64, 20.11], [6.62, 10.78, 31.46], [4.21, 9.48, 31.46], [6.59, 7.73, 31.57], [8.92, 8.95, 30.46], [5.99, 8.97, 29.08], [7.14, 6.54, 29.07], [7.75, 11.35, 29.0], [8.91, 8.95, 27.85], [6.57, 10.73, 26.51], [4.23, 9.58, 26.5], [6.57, 7.76, 26.5], [8.92, 8.93, 25.21], [5.99, 8.96, 24.0], [7.16, 6.55, 23.94], [7.74, 11.32, 23.96], [8.91, 8.92, 22.55], [6.52, 10.75, 21.42], [4.18, 9.61, 20.89], [6.47, 7.91, 21.44], [8.88, 9.13, 19.93], [1.94, 8.38, 31.46], [11.24, 7.08, 31.46], [1.9, 5.33, 31.57], [4.23, 6.55, 30.46], [1.31, 6.57, 29.08], [2.46, 4.14, 29.07], [3.06, 8.95, 29.0], [4.23, 6.55, 27.85], [1.89, 8.33, 26.51], [11.25, 7.18, 26.5], [1.89, 5.36, 26.5], [4.22, 6.58, 25.23], [1.33, 6.56, 23.95], [2.46, 4.09, 24.06], [3.11, 8.97, 23.84], [4.24, 6.54, 22.65], [1.96, 8.28, 21.38], [11.21, 7.17, 21.31], [1.89, 5.17, 21.61], [4.11, 6.21, 20.07]], "relaxed_positions_A": [[3.9, 9.01, 6.83], [1.95, 10.37, 7.54], [1.95, 7.65, 7.55], [1.95, 5.26, 7.58], [1.95, 0.76, 7.58], [11.71, 1.65, 8.66], [11.71, 4.37, 8.65], [11.71, 6.77, 8.65], [11.71, 11.25, 8.64], [1.95, 9.0, 9.8], [1.95, 3.01, 9.68], [3.9, 10.36, 10.88], [3.9, 7.65, 10.89], [3.9, 5.22, 10.88], [3.9, 0.78, 10.88], [1.95, 1.64, 12.0], [1.95, 4.36, 12.0], [1.95, 6.78, 12.0], [1.95, 11.23, 12.0], [3.9, 9.0, 13.12], [3.9, 3.0, 13.12], [1.89, 10.36, 14.31], [2.02, 7.66, 14.27], [1.95, 5.27, 14.2], [1.9, 0.77, 14.25], [11.57, 1.63, 15.27], [11.74, 4.46, 15.38], [0.13, 6.88, 15.5], [11.59, 11.19, 15.29], [1.71, 9.45, 16.7], [2.03, 3.61, 16.43], [3.96, 10.09, 17.8], [4.68, 7.41, 17.63], [4.03, 5.1, 17.61], [3.65, 0.32, 17.74], [1.76, 1.62, 17.53], [2.18, 4.14, 18.89], [1.29, 6.36, 19.61], [2.76, 8.31, 18.85], [0.46, 2.06, 19.41], [7.8, 9.01, 6.83], [5.85, 10.37, 7.54], [5.85, 7.65, 7.55], [5.85, 5.26, 7.58], [5.85, 0.76, 7.58], [3.9, 1.65, 8.66], [3.9, 4.37, 8.65], [3.9, 6.77, 8.65], [3.9, 11.25, 8.64], [5.86, 9.0, 9.8], [5.85, 3.01, 9.68], [7.8, 10.36, 10.88], [7.81, 7.65, 10.89], [7.81, 5.22, 10.88], [7.8, 0.78, 10.88], [5.85, 1.64, 12.0], [5.85, 4.36, 12.0], [5.85, 6.78, 12.0], [5.85, 11.23, 12.0], [7.81, 9.0, 13.12], [7.81, 3.0, 13.12], [5.76, 10.34, 14.28], [5.95, 7.66, 14.2], [5.9, 5.27, 14.19], [5.7, 0.76, 14.24], [3.79, 1.51, 15.48], [3.94, 4.36, 15.23], [4.0, 6.83, 15.41], [3.85, 11.09, 15.48], [6.01, 9.23, 16.6], [5.85, 3.4, 16.39], [8.06, 10.25, 17.48], [7.78, 7.52, 17.63], [7.53, 5.19, 17.45], [7.94, 0.6, 17.77], [5.7, 1.46, 17.71], [5.86, 4.13, 18.81], [6.57, 6.62, 19.46], [6.09, 11.02, 18.9], [3.81, 2.11, 19.36], [11.71, 9.01, 6.83], [9.75, 10.37, 7.54], [9.75, 7.65, 7.55], [9.76, 5.26, 7.58], [9.75, 0.76, 7.58], [7.8, 1.65, 8.66], [7.8, 4.37, 8.65], [7.8, 6.77, 8.65], [7.8, 11.25, 8.64], [9.76, 9.0, 9.8], [9.76, 3.01, 9.68], [11.71, 10.36, 10.88], [0.0, 7.65, 10.89], [0.0, 5.22, 10.88], [11.71, 0.78, 10.88], [9.76, 1.64, 12.0], [9.76, 4.36, 12.0], [9.76, 6.78, 12.0], [9.76, 11.23, 12.0], [11.71, 9.0, 13.12], [11.71, 3.0, 13.12], [9.64, 10.37, 14.17], [9.89, 7.67, 14.32], [9.82, 5.26, 14.21], [9.59, 0.8, 14.22], [7.63, 1.57, 15.45], [7.85, 4.34, 15.24], [7.88, 6.79, 15.33], [7.72, 11.2, 15.34], [9.8, 8.56, 16.65], [9.63, 2.44, 16.52], [11.22, 10.31, 17.51], [0.3, 7.67, 17.8], [0.29, 5.21, 17.69], [11.34, 0.64, 17.52], [9.67, 1.7, 19.01], [9.75, 4.42, 17.74], [9.95, 6.69, 18.91], [10.6, 11.3, 19.59], [8.27, 3.92, 19.6], [8.94, 5.99, 31.51], [6.54, 4.69, 31.51], [8.91, 2.93, 31.62], [11.24, 4.15, 30.51], [8.32, 4.18, 29.13], [9.47, 1.74, 29.12], [10.07, 6.55, 29.05], [11.24, 4.15, 27.9], [8.9, 5.94, 26.56], [6.55, 4.79, 26.55], [8.89, 2.96, 26.56], [11.24, 4.16, 25.3], [8.35, 4.2, 24.01], [9.47, 1.66, 24.1], [10.1, 6.62, 23.97], [11.16, 4.18, 22.8], [8.86, 5.91, 21.46], [6.54, 4.81, 21.49], [8.94, 2.75, 21.64], [11.07, 4.33, 20.19], [11.28, 1.19, 31.51], [8.88, 11.89, 31.51], [11.25, 10.13, 31.62], [1.88, 11.35, 30.51], [10.66, 11.38, 29.13], [0.1, 8.95, 29.12], [0.7, 1.75, 29.05], [1.87, 11.36, 27.9], [11.24, 1.14, 26.56], [8.89, 11.99, 26.55], [11.24, 10.16, 26.56], [1.85, 11.35, 25.26], [10.69, 11.3, 23.93], [0.16, 8.95, 24.04], [0.7, 1.74, 24.01], [1.93, 11.34, 22.53], [11.23, 1.01, 21.55], [8.82, 11.84, 21.37], [11.41, 9.96, 21.47], [1.71, 11.54, 19.81], [4.26, 3.59, 31.51], [1.85, 2.29, 31.51], [4.23, 0.53, 31.62], [6.56, 1.75, 30.51], [3.64, 1.77, 29.13], [4.78, 11.35, 29.12], [5.39, 4.15, 29.05], [6.56, 1.75, 27.9], [4.21, 3.54, 26.56], [1.87, 2.39, 26.55], [4.21, 0.56, 26.56], [6.58, 1.73, 25.29], [3.64, 1.71, 23.89], [4.79, 11.33, 23.93], [5.39, 4.15, 24.03], [6.46, 1.72, 22.71], [4.3, 3.53, 21.44], [1.93, 2.29, 21.51], [4.2, 0.47, 21.28], [6.7, 1.71, 20.15], [6.6, 10.79, 31.51], [4.19, 9.49, 31.51], [6.57, 7.73, 31.62], [8.9, 8.95, 30.51], [5.98, 8.98, 29.13], [7.13, 6.54, 29.12], [7.73, 11.35, 29.05], [8.9, 8.96, 27.9], [6.55, 10.74, 26.56], [4.21, 9.59, 26.55], [6.55, 7.76, 26.56], [8.88, 8.95, 25.26], [5.95, 8.98, 24.01], [7.13, 6.59, 23.96], [7.74, 11.32, 23.99], [8.92, 8.99, 22.6], [6.5, 10.77, 21.48], [4.18, 9.57, 20.93], [6.52, 7.94, 21.45], [9.03, 9.06, 19.91], [1.92, 8.39, 31.51], [11.22, 7.09, 31.51], [1.89, 5.33, 31.62], [4.22, 6.55, 30.51], [1.29, 6.58, 29.13], [2.44, 4.14, 29.12], [3.05, 8.95, 29.05], [4.21, 6.55, 27.9], [1.87, 8.34, 26.56], [11.23, 7.19, 26.55], [1.87, 5.36, 26.56], [4.2, 6.55, 25.27], [1.32, 6.6, 23.96], [2.48, 4.07, 24.12], [3.09, 8.99, 23.92], [4.25, 6.56, 22.7], [1.96, 8.25, 21.38], [11.18, 7.17, 21.31], [1.89, 5.12, 21.65], [4.06, 6.19, 20.08]], "largest_force_eV_per_A": 0.033}, "notes_on_the_results": {"warnings": ["The joined cell has rearranged, moving an atom of Si in Pt₂Si₃ by 3.0 Å, and another search could end elsewhere."]}, "run_times": ["structure search with the learned potential PET-MAD and D3 (220 atoms): 705 s on 16 vCPUs (AMD EPYC).", "r²SCAN+rVV10 relaxation of a slab in our DFT code, 6 runs (100 to 220 atoms): 136 to 4,075 s each on 16 vCPUs (AMD EPYC, Intel Xeon).", "r²SCAN+rVV10 single point of a slab in our DFT code, 2 runs (220 atoms): 378 to 614 s each on 60 vCPUs (AMD EPYC, Intel Xeon).", "r²SCAN+rVV10 single point of a slab in our DFT code, 3 runs (100 to 120 atoms): 126 to 368 s each on 16 vCPUs (AMD EPYC, Intel Xeon)."]}